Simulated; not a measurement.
{"subject": "HfS₂ with P on 5.56% of the S sites (1.7×10²¹ cm⁻³)", "series": ["Dopants on 5.56% of the S sites of HfS₂ (1.7×10²¹ cm⁻³)", "P on S in HfS₂"], "host": {"name": "HfS₂", "space_group": "P-3m1", "conventional_vectors_ang": {"a": [1.815, -3.144, 0.0], "b": [1.815, 3.144, 0.0], "c": [0.0, 0.0, 5.88]}, "about": "Its lattice was relaxed beforehand in our DFT code, with r²SCAN+rVV10. It's the bulk layered crystal, and not a monolayer. Where the cell has several layers, only one holds a dopant.", "conduction_edge_at": "L", "valence_edge_at": "a point 0.17 Å⁻¹ from Γ"}, "cell": {"about": "One neutral dopant in a periodic cell with the undoped lattice, so the dopants form an ordered array, all of them substitutional, with no pairs, clusters or compensating defects. It doesn't show whether so much can be dissolved, or how much of it would be active in a real sample. In particular, one neutral dopant can't form a negative DX centre by taking another's electron.", "formula": "Hf9S17P", "nearest_dopants_apart_ang": 8.6, "vectors_ang": [[0.0, 6.288, 5.88], [5.446, 3.144, -5.88], [-5.446, 3.144, -5.88]]}, "structure": {"method": "r²SCAN+rVV10 in VASP 6.6.1 (our patched build), on a k-mesh of 3×3×3, through Γ, with our own optimiser. PBEsol first relaxed 6 starts with no symmetry in a cell of 72 atoms: the dopant on its site, with its neighbours moved out or in, with a bond broken in either of two ways, and shaken. r²SCAN+rVV10 then relaxed the lowest few there, each with the symmetry that it nearly had, and the best once more with no symmetry and a bond stretched. The lowest, and up to three others that might be lower at this concentration, were then relaxed in this cell. A form with less symmetry is taken only if it's lower by about 0.03 eV. In r²SCAN+rVV10, a dopant whose valence differs from the replaced atom's began with a moment, and unless one is given lost it, or was lower without it. A hybrid's own relaxation, which wasn't run, might trap a carrier that this leaves free.", "site": "S site, beside 3 Hf", "point_group": "3m", "keeps_the_site's_symmetry": true, "dopant's_move_ang": 0.07, "bonds_ang": ["Hf 2.558", "Hf 2.558", "Hf 2.558"], "the_replaced_atom's_bonds_ang": ["Hf 2.539", "Hf 2.539", "Hf 2.539"], "atoms_near_the_dopant_ang": ["P 0.000 0.000 0.000", "Hf 0.000 -2.083 -1.484", "Hf -1.804 1.042 -1.484", "Hf 1.804 1.042 -1.484", "S 0.000 2.089 2.933", "S 1.809 -1.045 2.933", "S -1.809 -1.045 2.933", "S -1.815 -1.048 -2.929", "S 1.815 -1.048 -2.929", "S 0.000 2.095 -2.929", "S 3.645 -0.006 -0.070", "S -3.645 -0.006 -0.070", "S -1.818 3.160 -0.070", "S 1.818 3.160 -0.070", "S 1.827 -3.154 -0.070", "S -1.827 -3.154 -0.070"]}, "lattice_strain": {"method": "r²SCAN+rVV10 in VASP 6.6.1 (our patched build): the doped cell's stress, less the undoped cell's and corrected for the plane waves' cutoff and the forces left on its atoms, over the host's stiffness. This is the strain that would free the cell, to first order, averaged over the dopant's orientations. It includes the free carriers' own effect. The bands below are at the undoped lattice, and the gap's further change is the undoped host's under this strain, in r²SCAN+rVV10.", "known_error": "Against measured lattices, for 17 dopants in Si, Ge, diamond, GaAs, GaSb and two oxides, the median error in the strain over the dopants' density was 0.25 Å³, or 9%, with every sign right, which passed our check. In those oxides, Nb's in SrTiO₃ was 1% too large, and Sn's in In₂O₃ 37% too small. It has no layered host.", "mean_linear_strain_percent": -0.508, "by_axis_percent": {"across c": 0.182, "along c": -1.888}, "linear_strain_over_the_dopants'_density_ang3": -3.07, "gap's_further_change_eV": -0.073}, "bands": {"method": "Each method is a self-consistent run in VASP 6.6.1 (our patched build) on the structure above, with a Gaussian smearing of 0.08 eV and no spin–orbit coupling. Our own script unfolds its orbitals by projecting them on the host's Bloch states. A doped cell's band edge is where most of the weight of the host's edge state has gone, so the dopant's own states may lie in the gap beyond it. Where the dopant splits degenerate states, an edge or valley is the mean of those that fold onto one k-point of the cell. Changes are from the same cell with no dopant, and an edge's own shift is against the mean potential at the cores of the host's atoms beyond the dopant's neighbours. A share on an atom is that of the weight within all the atoms' spheres. Carriers count as free where over half of their orbital (or 35%, if that gives a whole number of them) lies on the host's few states nearest the edge, or nearly all on its nearest dozen, and the edge itself holds some. Two filled orbitals that share one such state evenly count as one. The plane waves reach 330 eV, with the PAW files Hf_pv, P_GW and S_GW. The undoped host's Fermi surface for that many carriers comes from fine k-meshes of its primitive cell, in the same method, at 0 K, and gives the rigid bands' values. The unfolded band's shift and slope at 4 pairs of k-points then give the values with the dopant, and those with the same carriers in a uniform background in its place. Those points lie away from the array's Bragg planes, on HSE06's surface for the nearest of 0.5, 1, 2 or 3 carriers in the cell. An ordered array also slows an orbital just by mixing in the host's states that it folds nearby, as a random alloy wouldn't. So the slope is divided by that which the same mixture of up to 14 of the nearest would have in the rigid bands. The Fermi level and the edges keep the array's repulsion between those states, except among nearly level ones, whose mean is taken. The optical mass is ne²/ε₀ωp², with ωp unscreened, so a measured plasma edge lies lower by about √ε∞. It has no enhancement by phonons. None of these functionals has the carriers' dynamical screening, which narrows a real doped crystal's gap, and only the hybrid has part of their exchange. Levels are from the doped cell's valence edge, and their ranges are over the k-points that were run. The dopant's own are the states with over a quarter of their weight on it, within the energies that were looked at. For these levels, an edge that isn't well defined is taken as the undoped cell's, aligned by the potential at the cores, or, in a cell with no free carriers or partly filled band, as its lowest empty level, if that is higher.", "known_error": "The masses missed our check against measured plasma energies: for 10 pairs of host and dopant, HSE06's median error was 32%, and the meta-GGAs' 19 to 34%. In HSE06, Mo in In₂O₃ got no mass, and counts as a miss. P in Ge was within 1%, Sn in In₂O₃ about 10% too light, C in GaAs 45% too heavy, and Nb in SrTiO₃ 65% too light. Two labs' masses for Al in ZnO themselves differ by a factor of 1.8. The rise of the absorption edge, or of the Fermi level over the valence edge, missed our check: for 10 donors in oxides and GaN, HSE06's was always above the measured one, by a median of 0.24 eV, or 82%, and the meta-GGAs' by 0.23 to 0.29 eV. It had the right order in 39 of the 41 pairs of one lab's samples that differ by over 0.05 eV. The gap's narrowing by carriers missed our check: for Si in β-Ga₂O₃ and Zn in GaAs, HSE06 gave only about 12% of that inferred from measurements, and the meta-GGAs about 5%. Which of a dopant's carriers are bound, and its own levels, weren't checked against measurements, and one dopant in a cell can't be a mixture of charge states. Mo on 6.25% of In₂O₃'s In sites has no free electrons here in HSE06, though measured Mo-doped films have 2 to 5×10²⁰ cm⁻³. In our tests on F in ZnO and Al in Si, a cutoff of 620 eV with finer grids moved the meta-GGAs' change of gap, Fermi level and mass by at most 1%. For Al in 54 atoms of Si, a finer k-mesh moved HSE06's by 3%, 1% and under 1%. The array's shape matters. For 147 dopants in two shapes of cell, scaled to one concentration, r²SCAN's change of gap differed by a median of 0.012 eV (28% of it), and for one in ten by over 0.04 eV, or more than its own size. Between two shapes of cell, for 120 donors and acceptors in r²SCAN, the dopant's effect on the Fermi level differed by a median of 0.006 eV (2% of its depth), and for one in ten by over 0.04 eV (9%). Its effect on the mass differed by under 4% of the mass for nine in ten.", "HSE06, a screened hybrid": {"k_mesh": "2×2×2, shifted off Γ", "spin": "It was started with a moment, and the array's moments are all parallel. An edge's level is the two spins' mean.", "outcome": "It gives no free carriers.", "moment_bohr_magnetons": {"cell": 1.0, "in_the_dopant's_sphere": 0.31, "in_its_neighbours'": 0.05}, "undoped_gap_eV": 1.851, "conduction_edge": {"shift_eV": 0.041, "weight_kept_percent": 97, "on_the_dopant_percent": 2.1, "minority_spin_over_majority_eV": 0.049}, "valence_edge": {"note": "It isn't well defined, since the dopant spreads its weight over levels that lie well apart.", "split_in_the_minority_spin_between": [{"shift_eV": -0.281, "weight_percent": 24}, {"shift_eV": -0.114, "weight_percent": 35}, {"shift_eV": 1.048, "weight_percent": 36}]}, "gap_between_the_cell's_filled_and_empty_bands_at_the_k_points_run_eV": 0.427, "impurity_bands_in_the_gap": [{"spin": "minority", "range_at_its_few_k_points_eV": [0.52, 1.05], "on_the_dopant_percent": 34, "on_its_neighbours_percent": 25, "can_hold_electrons": 1}], "dopant's_own_levels": [{"shell": "p", "spin": "minority", "range_at_its_few_k_points_eV": [0.52, 0.75], "on_the_dopant_percent": 34}], "energies_looked_at_eV": [-1.1, 4.9], "notes": ["Its k-mesh is too coarse to give a wide band's mean level or filling, and may part one such band into several entries."]}, "r²SCAN, a meta-GGA": {"k_mesh": "6×6×6, shifted off Γ", "spin": "It was started with a moment, and the array's moments are all parallel. An edge's level is the two spins' mean.", "outcome": "The dopant mixes so strongly with the host's valence band that its holes are neither clearly free nor clearly bound, so they are given no number, Fermi level or mass.", "moment_bohr_magnetons": {"in_the_dopant's_sphere": 0.07, "in_its_neighbours'": 0.01}, "undoped_gap_eV": 1.388, "conduction_edge": {"shift_eV": 0.072, "weight_kept_percent": 99, "on_the_dopant_percent": 1.7, "minority_spin_over_majority_eV": 0.008}, "valence_edge": {"note": "It isn't well defined, since the dopant spreads its weight over levels that lie well apart.", "split_in_the_minority_spin_between": [{"shift_eV": -0.283, "weight_percent": 31}, {"shift_eV": 0.42, "weight_percent": 60}]}, "valence_band_at_the_level_that_one_hole_for_each_dopant_would_reach": {"slope_over_the_undoped_band's": 1.0, "at_each_pair_of_k_points": [0.99, 0.97, 0.96, 1.05], "with_only_the_seven_nearest_put_down_to_the_array": 0.97, "with_the_array's_own_slowing": 0.84, "weight_kept_percent": 67, "on_the_dopant_percent": 23.0, "mostly_in_its_shell": "p", "on_the_replaced_atom_when_undoped_percent": 5.1}, "impurity_bands_in_the_gap": [{"spin": "minority", "mean_eV": 0.13, "range_eV": [-0.17, 0.43], "filled_percent": 45, "on_the_dopant_percent": 27, "on_its_neighbours_percent": 16, "can_hold_electrons": 1}], "dopant's_own_levels": [{"shell": "p", "lies": "in the valence band", "spin": "majority", "mean_eV": -0.24, "range_eV": [-0.68, 0.2], "filled_percent": 93, "on_the_dopant_percent": 28}, {"shell": "p", "lies": "in the valence band", "spin": "minority", "mean_eV": -0.09, "range_eV": [-0.52, 0.43], "filled_percent": 76, "on_the_dopant_percent": 29}], "energies_looked_at_eV": [-0.9, 4.2]}, "TASK, a meta-GGA made for band gaps": {"k_mesh": "6×6×6, shifted off Γ", "spin": "It was started with a moment, and the array's moments are all parallel. An edge's level is the two spins' mean.", "outcome": "Each dopant gives 1 free hole to the host's valence band, or 1.7×10²¹ cm⁻³.", "moment_bohr_magnetons": {"cell": 0.69, "in_the_dopant's_sphere": 0.21, "in_its_neighbours'": 0.01}, "undoped_gap_eV": 1.941, "gap_change_eV": -0.345, "conduction_edge": {"shift_eV": 0.059, "weight_kept_percent": 99, "on_the_dopant_percent": 1.6, "minority_spin_over_majority_eV": 0.016}, "valence_edge": {"shift_eV": 0.405, "weight_kept_percent": 50, "on_the_dopant_percent": 27.0, "split_in_the_minority_spin_between": [{"shift_eV": -0.243, "weight_percent": 40}, {"shift_eV": 0.571, "weight_percent": 50}], "minority_spin_over_majority_eV": 0.333}, "free_holes": {"undoped_in_a_uniform_background": {"gap_change_eV": 0.064, "fermi_level_below_the_valence_edge_eV": 0.243, "optical_mass_in_electron_masses": 0.966, "unscreened_plasma_energy_eV": 1.54}, "undoped_with_rigid_bands": {"fermi_level_below_the_valence_edge_eV": 0.255, "optical_mass_in_electron_masses": 0.949, "optical_mass_by_axis": {"across c": 1.23, "along c": 0.654}, "unscreened_plasma_energy_eV": 1.55, "states_at_the_fermi_level_per_eV_cm3": 1e+22}}, "dopant's_own_levels": [{"shell": "p", "lies": "in the valence band", "spin": "minority", "mean_eV": -0.36, "range_eV": [-0.82, 0.18], "filled_percent": 64, "on_the_dopant_percent": 31}], "energies_looked_at_eV": [-1.3, 4.5], "notes": ["We couldn't follow the unfolded band at the sampled k-points, where the dopant mixes strongly with it or another band crosses it, so it's given no Fermi level or mass."]}, "LAK, a meta-GGA made for gaps and bonding": {"k_mesh": "6×6×6, shifted off Γ", "spin": "It was started with a moment, and the array's moments are all parallel. An edge's level is the two spins' mean.", "outcome": "Each dopant gives 1 free hole to the host's valence band, or 1.7×10²¹ cm⁻³.", "moment_bohr_magnetons": {"cell": 0.7, "in_the_dopant's_sphere": 0.22, "in_its_neighbours'": 0.02}, "undoped_gap_eV": 1.619, "conduction_edge": {"shift_eV": 0.061, "weight_kept_percent": 99, "on_the_dopant_percent": 1.7, "minority_spin_over_majority_eV": 0.019}, "valence_edge": {"note": "It isn't well defined, since the dopant spreads its weight over levels that lie well apart.", "split_in_the_minority_spin_between": [{"shift_eV": -0.259, "weight_percent": 35}, {"shift_eV": -0.09, "weight_percent": 12}, {"shift_eV": 0.565, "weight_percent": 50}]}, "free_holes": {"undoped_in_a_uniform_background": {"gap_change_eV": 0.052, "fermi_level_below_the_valence_edge_eV": 0.268, "optical_mass_in_electron_masses": 0.938, "unscreened_plasma_energy_eV": 1.56}, "undoped_with_rigid_bands": {"fermi_level_below_the_valence_edge_eV": 0.277, "optical_mass_in_electron_masses": 0.924, "optical_mass_by_axis": {"across c": 1.25, "along c": 0.607}, "unscreened_plasma_energy_eV": 1.57, "states_at_the_fermi_level_per_eV_cm3": 1e+22}}, "impurity_bands_in_the_gap": [{"spin": "minority", "mean_eV": 0.26, "range_eV": [-0.06, 0.58], "filled_percent": 22, "on_the_dopant_percent": 31, "on_its_neighbours_percent": 19, "can_hold_electrons": 1}], "dopant's_own_levels": [{"shell": "p", "lies": "in the gap", "spin": "minority", "mean_eV": 0.02, "range_eV": [-0.49, 0.58], "filled_percent": 60, "on_the_dopant_percent": 31}], "energies_looked_at_eV": [-0.9, 4.4], "notes": ["We couldn't follow the unfolded band at the sampled k-points, where the dopant mixes strongly with it or another band crosses it, so it's given no Fermi level or mass."]}}, "run_times": ["PBEsol relaxation of a doped cell in VASP, 6 runs (72 atoms): 623 to 1,332 s each on 8 vCPUs (AMD EPYC, Intel Xeon).", "r²SCAN+rVV10 relaxation of a doped cell in VASP, 2 runs (72 atoms): 1,856 to 3,945 s each on 32 vCPUs (AMD EPYC).", "r²SCAN+rVV10 relaxation of a doped cell in VASP, 2 runs (27 atoms): 268 to 568 s each on 16 vCPUs (AMD EPYC).", "r²SCAN bands of the doped cell in VASP (27 atoms): 490 s on 16 vCPUs (AMD EPYC).", "r²SCAN+rVV10 stress of the doped cell in VASP (27 atoms): 3,845 s on 16 vCPUs (AMD EPYC).", "r²SCAN+rVV10 stress of the undoped cell in VASP (27 atoms): 596 s on 16 vCPUs (Intel Xeon).", "r²SCAN bands of the doped cell in VASP (27 atoms): 860 s on 32 vCPUs (Intel Xeon).", "r²SCAN bands of the undoped cell in VASP (27 atoms): 322 s on 32 vCPUs (AMD EPYC).", "r²SCAN bands of the undoped cell with carriers in a uniform background in VASP (27 atoms): 357 s on 32 vCPUs (AMD EPYC).", "TASK bands of the doped cell in VASP (27 atoms): 546 s on 32 vCPUs (Intel Xeon).", "TASK bands of the undoped cell in VASP (27 atoms): 454 s on 32 vCPUs (AMD EPYC).", "TASK bands of the undoped cell with carriers in a uniform background in VASP (27 atoms): 326 s on 32 vCPUs (Intel Xeon).", "LAK bands of the doped cell in VASP (27 atoms): 530 s on 32 vCPUs (Intel Xeon).", "LAK bands of the undoped cell in VASP (27 atoms): 320 s on 32 vCPUs (AMD EPYC).", "LAK bands of the undoped cell with carriers in a uniform background in VASP (27 atoms): 254 s on 32 vCPUs (Intel Xeon).", "HSE06 bands of the doped cell in VASP (27 atoms): 696 s on 32 vCPUs (AMD EPYC).", "HSE06 bands of the undoped cell in VASP (27 atoms): 431 s on 32 vCPUs (AMD EPYC).", "HSE06 bands of the undoped cell with carriers in a uniform background in VASP (27 atoms): 369 s on 32 vCPUs (Intel Xeon)."]}